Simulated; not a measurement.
{"formula": "AgAlSnSe4", "space_group": "Imma", "property": "refractive index and optical absorption", "method": {"name": "r²SCAN by independent particles, moved to HSE06's gap, without excitons, local fields, phonons or spin–orbit coupling", "program": "dft", "known_error": "In our tests on 54 crystals with direct gaps over 1.2 eV, it missed the refractive index measured below the gap by 3% on average, while Abbe numbers were about a quarter too high, and absorption near the edge was often only half the measured."}, "notes": ["The onsets share the error of HSE06's gap. In our tests on 80 compounds of Cu or Ag, HSE06 missed the measured gap by 0.35 eV on average, and was usually too narrow.", "The remaining notes are on the crystal's structure and ground state.", "r²SCAN puts Cu's and Ag's filled d levels too high, so such a compound's gap is typically 0.6 to 1.1 eV too narrow, and can close."], "caution": "Some of these results are doubtful; see the notes after them.", "structure": {"cell": {"a": 7.698, "b": 7.951, "c": 11.026}, "sites": [["Ag", "4e", 0, 0.25, 0.6412], ["Al", "4c", 0.25, 0.25, 0.25], ["Sn", "4a", 0, 0, 0], ["Se", "8h", 0, 0.032, 0.2444], ["Se", "8i", 0.2415, 0.25, 0.014]], "relaxed_in": "r²SCAN", "starting_structure": "a calculated one from the Alexandria database"}, "values": {"refractive_index_at_long_wavelengths": 3.07, "electronic_permittivity": 9.42, "refractive_index_at_589_nm": 2.97, "refractive_index_at_589_nm_by_polarisation": {"along a": 2.84, "along b": 3.07, "along c": 3.0}, "birefringence_at_long_wavelengths": 0.069, "birefringence_at_589_nm": 0.223, "abbe_number": null, "onset_of_direct_absorption_at_1_per_μm_eV": 0.78, "onset_above_band_gap_eV": 0.16, "onset_of_direct_absorption_at_10_per_μm_eV": 1.89, "direct_absorption_at_589_nm_per_μm": 11, "efficiency_of_an_ideal_solar_cell_0.5_μm_thick_by_direct_absorption_percent": 17.8}, "ground_state": {"method": "r²SCAN", "program": "dft", "energy_above_hull_meV_per_atom": 33, "magnetic_order": "none"}, "notes_on_the_results": {"notes": ["Every transition is moved up by 0.36 eV, which makes the least direct gap 0.75 eV, as in HSE06. The band gap in HSE06 is 0.62 eV, and without phonons nothing is absorbed between the two.", "The transition across r²SCAN's least direct gap, at Γ, is allowed: its Kane energy 2|p|²/m is 3.17 eV, as a mean over polarisations (4.5 along a, 0.00 along b and 5.0 along c). That is summed over the 2 transitions within about 0.03 eV of the lowest.", "Some polarisation reaches 1 per μm at 0.76 eV, and at 0.88 eV all of them do, a spread of 0.12 eV. By axis, it is first reached at 0.77 eV along a, 0.88 eV along b and 0.76 eV along c.", "Up to 8 eV, the mean ε₂, smoothed by 0.1 eV, has peaks of 3.1 at 2.0 eV and 13 at 5.8 eV.", "Light of 589 nm lies above the direct gap, so the index there is the real part of a complex one, which we haven't tested and which can change fast with the wavelength. The mean index doesn't rise from 656 nm to 486, where it is 3.09 and 3.06, so it has no Abbe number.", "Sunlight (AM1.5G) offers 61.5 mA/cm² above the band gap of 0.62 eV, of which a film 500 nm thick on a mirror, with no reflection at its front, absorbs 55.6 by direct transitions. With only the radiative loss of a perfect absorber with that gap, a film's efficiency would be 17.8%.", "Spin–orbit coupling, which is left out, narrows the least direct gap by 0.12 eV, and may move the onsets by as much.", "The remaining notes are on the crystal's structure and ground state.", "Another structure of this formula, one from the Materials Project in space group I-4, lies 29 meV per atom below the crystal."]}, "run_times": {"this_property": ["HSE06 single point with band energies, 2 runs (14 atoms, 48 k-points): 32 s (bands at 4 k-points) and 64 s (bands at 5 k-points) on 16 vCPUs.", "HSE06 single point (14 atoms, 48 k-points): 52 s on 16 vCPUs (Intel Xeon).", "r²SCAN single point with independent-particle optics (14 atoms, 5×5×5 k-mesh, 163 bands, k·p interpolation between the k-points): 2.6 min on 4 vCPUs (Intel Xeon).", "r²SCAN single point with independent-particle optics (14 atoms, 5×5×5 k-mesh, 1 k-point for the optics, 18 empty bands): 47 s on 4 vCPUs (Intel Xeon).", "Together these used 53 vCPU-minutes."]}}